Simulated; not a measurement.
{"formula": "LaPO4", "space_group": "P2_1/c", "property": "the elastic constants, and the bulk, shear and Young's moduli", "method": {"name": "small strains, starting from the crystal as relaxed in RPBE", "program": "our DFT code", "run_in": "RPBE", "as_run": ["Our DFT code strained the relaxed crystal, in RPBE."], "by_quantity": ["bulk modulus: RPBE, Hill's mean"], "in_general": "The cell is strained slightly along each independent direction, its atoms are relaxed, and the elastic constants are read from the stresses, in the ground state's own method and magnetic order. The moduli are Hill's means for a dense polycrystal at 0 K. They say how a perfect crystal gives at first, and nothing of when it yields or breaks. Our DFT code, VASP or ABINIT gives the forces and stresses, and our own scripts fit the constants to them. Outside our DFT code they also relax the atoms, and they correct VASP's stress for its cutoff."}, "notes": ["Our DFT code strained the relaxed crystal, in RPBE."], "values": {"bulk_modulus_in_GPa": 86, "shear_modulus_in_GPa": 39, "Young's_modulus_in_GPa": 102}, "structure": {"cell": {"a": 6.585, "b": 7.25, "c": 8.424, "beta": 125.29}, "sites": [["La", "4e", 0.1926, 0.1585, 0.29], ["P", "4e", 0.3047, 0.66, 0.1962], ["O", "4e", 0.1169, 0.6741, 0.6203], ["O", "4e", 0.1889, 0.5061, 0.2504], ["O", "4e", 0.3358, 0.5999, 0.0331], ["O", "4e", 0.4253, 0.2104, 0.1309]], "relaxed_in": "RPBE", "starting_structure": "a measured one from the Crystallography Open Database"}, "notes_on_the_results": {"notes": ["Elastic constants in GPa (atoms relaxed under strains of about 1%, x along a and y in the plane of a and b): C₁₁ = 202, C₁₂ = 67.5, C₁₃ = 66.4, C₂₂ = 139, C₂₃ = 56.3, C₃₃ = 102, C₄₄ = 37.6, C₅₅ = 41.5, C₆₆ = 40.7, C₁₅ = −3.2, C₂₅ = −12.7, C₃₅ = −12.7, C₄₆ = −6.9.", "A polycrystal, by Hill's mean: bulk modulus 85.9 GPa, shear modulus 39.3 GPa, Young's modulus 102 GPa, Poisson's ratio 0.30."]}, "run_times": {"this_calculation": ["Our DFT code, RPBE relaxation in a fixed cell for the elastic constants, 9 runs (24 atoms, 60 k-points): from 13 s (4 steps) to 62 s (6 steps) on 16 vCPUs, summing to 5.8 min."]}}